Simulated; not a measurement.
{"formula": "Rb2CuAgH4", "space_group": "Fddd", "property": "spin–orbit splittings at the band edges", "method": {"name": "r²SCAN with spin–orbit coupling", "program": "dft", "known_error": "In our tests on 11 semiconductors with no atom heavier than tellurium, r²SCAN's split-off energies were typically 5% under the measured ones (in Carrier and Wei, arXiv:cond-mat/0403409), while its gaps are usually too narrow, and its spin splittings have had only one test against measurement (Sakano et al., arXiv:1205.3005)."}, "notes": ["The bands, and so the gap, were made self-consistent with spin–orbit coupling, with no atom moved.", "The crystal has an inversion, which with time reversal keeps every level twofold, so no band's spins are split.", "Coordinates of k are in the reciprocal axes of the conventional cell.", "The remaining notes are on the crystal's structure and ground state.", "The gap in r²SCAN is typically 20 to 30% too narrow, by our tests."], "values": {"r²SCAN_gap_without_the_coupling_eV": 1.9, "r²SCAN_gap_with_the_coupling_eV": 1.9, "valence_top_at": "near k = (0.52, 0, 0.02)", "conduction_bottom_at": "near k = (0.49, 0, 0.02)", "valence_spin_splitting_meV": 0, "valence_spin_splitting_coefficient_α_eV_Å": 0, "conduction_spin_splitting_meV": 0, "conduction_spin_splitting_coefficient_α_eV_Å": 0}, "structure": {"origin_choice": 2, "cell": {"a": 4.963, "b": 11.633, "c": 21.104}, "sites": [["Rb", "16g", 0.125, 0.125, 0.452], ["Cu", "8a", 0.125, 0.125, 0.125], ["Ag", "8b", 0.125, 0.125, 0.625], ["H", "32h", 0.0884, 0.2923, 0.3322]], "relaxed_in": "r²SCAN", "starting_structure": "a calculated one from the Alexandria database"}, "ground_state": {"method": "r²SCAN", "program": "dft", "energy_above_hull_meV_per_atom": 20, "magnetic_order": "none"}, "notes_on_the_results": {"notes": ["Without the coupling, neither edge is a threefold level that lies clear of the other bands, so no split-off energy is given."]}, "run_times": {"this_property": ["r²SCAN+SOC single point with band energies (16 atoms, 48 k-points, with a search for the band edges over many further k-points): 7 s on 16 vCPUs (AMD EPYC)."]}}